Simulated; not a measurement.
{"series": "The ions of TaF₂₋ₙ(OH)ₙ, in the gas", "what_changes": "the number of F ligands that OH replaces, n", "about": "These values are gathered from the members' own records, and the series may have further members that aren't given here. A pair of members is compared in the methods that have both. The methods disagree on it if two put it in opposite orders, each by more than any stated margin, and it's otherwise too close to tell if one is within that margin. Signs are counted likewise. A percentage is null where the mean size is within the margin. Agreement between methods doesn't show that they're right.", "quantities": [{"quantity": "the vertical ionisation energy, in eV", "methods_and_checks": ["Single points in PySCF, in a triple-zeta basis with diffuse functions (quadruple zeta for CCSD(T)), on ωB97X-D3(BJ) structures, with a shared spin–orbit shift and, unless the value is vertical, zero-point energy. A member may never have been made. The check that follows covers only the members that are marked as within it. On 24 measured vertical ionisation energies of transition metals' compounds (d⁰ and d¹⁰ halides and oxides, metallocenes and two carbonyls), ωB97M-V is off by a mean of 0.22 eV (2.3%), which passes the limit of 5% that was set beforehand, as do its trends."], "members": [{"member": "TaF2", "note": "The methods disagree on the spin of TaF2: the doublet is lower in ωB97M-V, by up to 0.05 eV. The relaxed TaF2 is taken as the quartet in every method.", "ωB97M-V": 8.45, "PBE0-D3(BJ)": 8.6, "r²SCAN-D4": 8.54, "B2GP-PLYP-D3(BJ)": 8.41, "CCSD(T)": 8.46}, {"member": "TaF(OH)", "note": "The methods disagree on the spin of TaF(OH): the doublet is lower in ωB97M-V, by up to 0.16 eV. The relaxed TaF(OH) is taken as the quartet in every method.", "ωB97M-V": 7.64, "PBE0-D3(BJ)": 7.77, "r²SCAN-D4": 7.72, "B2GP-PLYP-D3(BJ)": 7.58, "CCSD(T)": 7.65}, {"member": "Ta(OH)2", "note": "The methods disagree on the spin of Ta(OH)2: the quartet is lower in PBE0-D3(BJ), by up to 0.06 eV. The relaxed Ta(OH)2 is taken as the doublet in every method. In the reference determinant of B2GP-PLYP-D3(BJ), Ta(OH)2 is a mixture of spins (⟨S²⟩ is 1.27, against 0.75 for a pure doublet), which makes B2GP-PLYP-D3(BJ) less sure.", "ωB97M-V": 7.32, "PBE0-D3(BJ)": 7.09, "r²SCAN-D4": 7.11, "B2GP-PLYP-D3(BJ)": 7.09, "CCSD(T)": 7.2}], "agreement": {"margin": 0.05, "all methods": {"on_each_member's_sign": {"agree": 3, "disagree": 0}, "on_each_pair's_order": {"agree": 3, "disagree": 0}}, "PBE0-D3(BJ) against ωB97M-V": {"on_each_member's_sign": {"agree": 3, "disagree": 0}, "on_each_pair's_order": {"agree": 3, "disagree": 0}, "mean_difference": 0.0167, "mean_absolute_difference_as_percent_of_the_mean_size": 2.2, "mean_absolute_difference_in_changes_between_members_as_percent_of_their_mean_size": 33.6}, "r²SCAN-D4 against ωB97M-V": {"on_each_member's_sign": {"agree": 3, "disagree": 0}, "on_each_pair's_order": {"agree": 3, "disagree": 0}, "mean_difference": -0.0133, "mean_absolute_difference_as_percent_of_the_mean_size": 1.6, "mean_absolute_difference_in_changes_between_members_as_percent_of_their_mean_size": 26.5}, "B2GP-PLYP-D3(BJ) against ωB97M-V": {"on_each_member's_sign": {"agree": 3, "disagree": 0}, "on_each_pair's_order": {"agree": 3, "disagree": 0}, "mean_difference": -0.11, "mean_absolute_difference_as_percent_of_the_mean_size": 1.4, "mean_absolute_difference_in_changes_between_members_as_percent_of_their_mean_size": 16.8}, "CCSD(T) against ωB97M-V": {"on_each_member's_sign": {"agree": 3, "disagree": 0}, "on_each_pair's_order": {"agree": 3, "disagree": 0}, "mean_difference": -0.0333, "mean_absolute_difference_as_percent_of_the_mean_size": 0.6, "mean_absolute_difference_in_changes_between_members_as_percent_of_their_mean_size": 11.5}}}, {"quantity": "the adiabatic ionisation energy, in eV", "methods_and_checks": ["Single points in PySCF, in a triple-zeta basis with diffuse functions (quadruple zeta for CCSD(T)), on ωB97X-D3(BJ) structures, with a shared spin–orbit shift and, unless the value is vertical, zero-point energy. A member may never have been made. Each ion has the lowest form that any start reached. Other isomers weren't searched for, and may lie lower. The check that follows covers only the members that are marked as within it. On 23 measured adiabatic ionisation energies of transition metals' compounds (small oxides, carbonyls, Cp compounds and three monofluorides), ωB97M-V is off by a mean of 0.22 eV (2.9%), which passes the limit of 5% that was set beforehand, as do its trends."], "members": [{"member": "TaF2", "note": "The methods disagree on the spin of TaF2: the doublet is lower in ωB97M-V, by up to 0.05 eV. The relaxed TaF2 is taken as the quartet in every method.", "ωB97M-V": 7.99, "PBE0-D3(BJ)": 8.1, "r²SCAN-D4": 8.02, "B2GP-PLYP-D3(BJ)": 8.04, "CCSD(T)": 8.11}, {"member": "TaF(OH)", "note": "The methods disagree on the spin of TaF(OH): the doublet is lower in ωB97M-V, by up to 0.16 eV. The relaxed TaF(OH) is taken as the quartet in every method.", "ωB97M-V": 7.27, "PBE0-D3(BJ)": 7.37, "r²SCAN-D4": 7.31, "B2GP-PLYP-D3(BJ)": 7.29, "CCSD(T)": 7.39}, {"member": "Ta(OH)2", "note": "The methods disagree on the spin of Ta(OH)2: the quartet is lower in PBE0-D3(BJ), by up to 0.06 eV. The relaxed Ta(OH)2 is taken as the doublet in every method. In the reference determinant of B2GP-PLYP-D3(BJ), Ta(OH)2 is a mixture of spins (⟨S²⟩ is 1.27, against 0.75 for a pure doublet), which makes B2GP-PLYP-D3(BJ) less sure. Its own record has more doubts.", "ωB97M-V": 7.09, "PBE0-D3(BJ)": 6.86, "r²SCAN-D4": 6.88, "B2GP-PLYP-D3(BJ)": 6.93, "CCSD(T)": 7.08}], "agreement": {"margin": 0.05, "all methods": {"on_each_member's_sign": {"agree": 3, "disagree": 0}, "on_each_pair's_order": {"agree": 3, "disagree": 0}}, "PBE0-D3(BJ) against ωB97M-V": {"on_each_member's_sign": {"agree": 3, "disagree": 0}, "on_each_pair's_order": {"agree": 3, "disagree": 0}, "mean_difference": -0.00667, "mean_absolute_difference_as_percent_of_the_mean_size": 2.0, "mean_absolute_difference_in_changes_between_members_as_percent_of_their_mean_size": 37.8}, "r²SCAN-D4 against ωB97M-V": {"on_each_member's_sign": {"agree": 3, "disagree": 0}, "on_each_pair's_order": {"agree": 3, "disagree": 0}, "mean_difference": -0.0467, "mean_absolute_difference_as_percent_of_the_mean_size": 1.3, "mean_absolute_difference_in_changes_between_members_as_percent_of_their_mean_size": 27.8}, "B2GP-PLYP-D3(BJ) against ωB97M-V": {"on_each_member's_sign": {"agree": 3, "disagree": 0}, "on_each_pair's_order": {"agree": 3, "disagree": 0}, "mean_difference": -0.03, "mean_absolute_difference_as_percent_of_the_mean_size": 1.0, "mean_absolute_difference_in_changes_between_members_as_percent_of_their_mean_size": 23.3}, "CCSD(T) against ωB97M-V": {"on_each_member's_sign": {"agree": 3, "disagree": 0}, "on_each_pair's_order": {"agree": 3, "disagree": 0}, "mean_difference": 0.0767, "mean_absolute_difference_as_percent_of_the_mean_size": 1.1, "mean_absolute_difference_in_changes_between_members_as_percent_of_their_mean_size": 14.4}}}, {"quantity": "the adiabatic electron affinity, in eV", "methods_and_checks": ["Single points in PySCF, in a triple-zeta basis with diffuse functions (quadruple zeta for CCSD(T)), on ωB97X-D3(BJ) structures, with a shared spin–orbit shift and, unless the value is vertical, zero-point energy. A member may never have been made. Each ion has the lowest form that any start reached. Other isomers weren't searched for, and may lie lower. The check that follows covers only the members that are marked as within it. On 36 measured adiabatic electron affinities of transition metals' compounds (mostly oxides and carbonyls, with only two halides), ωB97M-V is off by a mean of 0.20 eV (9.8%), which passes the limit of 12% that was set beforehand, as do its trends."], "members": [{"member": "TaF2", "note": "The methods disagree on the spin of TaF2: the doublet is lower in ωB97M-V, by up to 0.05 eV. The relaxed TaF2 is taken as the quartet in every method. The methods disagree on the spin of TaF2⁻: the singlet is lower in r²SCAN-D4, by up to 0.10 eV. The relaxed TaF2⁻ is taken as the triplet in every method.", "ωB97M-V": 1.52, "PBE0-D3(BJ)": 1.21, "r²SCAN-D4": 1.07, "B2GP-PLYP-D3(BJ)": 1.39, "CCSD(T)": 1.46}, {"member": "TaF(OH)", "note": "The methods disagree on the spin of TaF(OH): the doublet is lower in ωB97M-V, by up to 0.16 eV. The relaxed TaF(OH) is taken as the quartet in every method. The methods disagree on the spin of TaF(OH)⁻: the singlet is lower in r²SCAN-D4, by up to 0.08 eV. The relaxed TaF(OH)⁻ is taken as the triplet in every method.", "ωB97M-V": 1.14, "PBE0-D3(BJ)": 0.84, "r²SCAN-D4": 0.72, "B2GP-PLYP-D3(BJ)": 1.0, "CCSD(T)": 1.09}, {"member": "Ta(OH)2", "note": "The methods disagree on the spin of Ta(OH)2: the quartet is lower in PBE0-D3(BJ), by up to 0.06 eV. The relaxed Ta(OH)2 is taken as the doublet in every method. In the reference determinant of B2GP-PLYP-D3(BJ), Ta(OH)2 is a mixture of spins (⟨S²⟩ is 1.27, against 0.75 for a pure doublet), which makes B2GP-PLYP-D3(BJ) less sure. Its own record has more doubts.", "ωB97M-V": 0.37, "PBE0-D3(BJ)": 0.44, "r²SCAN-D4": 0.28, "B2GP-PLYP-D3(BJ)": 0.38, "CCSD(T)": 0.48}], "agreement": {"margin": 0.05, "all methods": {"on_each_member's_sign": {"agree": 3, "disagree": 0}, "on_each_pair's_order": {"agree": 3, "disagree": 0}}, "PBE0-D3(BJ) against ωB97M-V": {"on_each_member's_sign": {"agree": 3, "disagree": 0}, "on_each_pair's_order": {"agree": 3, "disagree": 0}, "mean_difference": -0.18, "mean_absolute_difference_as_percent_of_the_mean_size": 22.4, "mean_absolute_difference_in_changes_between_members_as_percent_of_their_mean_size": 33.0}, "r²SCAN-D4 against ωB97M-V": {"on_each_member's_sign": {"agree": 3, "disagree": 0}, "on_each_pair's_order": {"agree": 3, "disagree": 0}, "mean_difference": -0.32, "mean_absolute_difference_as_percent_of_the_mean_size": 31.7, "mean_absolute_difference_in_changes_between_members_as_percent_of_their_mean_size": 31.3}, "B2GP-PLYP-D3(BJ) against ωB97M-V": {"on_each_member's_sign": {"agree": 3, "disagree": 0}, "on_each_pair's_order": {"agree": 3, "disagree": 0}, "mean_difference": -0.0867, "mean_absolute_difference_as_percent_of_the_mean_size": 9.2, "mean_absolute_difference_in_changes_between_members_as_percent_of_their_mean_size": 13.0}, "CCSD(T) against ωB97M-V": {"on_each_member's_sign": {"agree": 3, "disagree": 0}, "on_each_pair's_order": {"agree": 3, "disagree": 0}, "mean_difference": 0.0, "mean_absolute_difference_as_percent_of_the_mean_size": 7.3, "mean_absolute_difference_in_changes_between_members_as_percent_of_their_mean_size": 14.8}}}, {"quantity": "the peak of the total cross section for ionisation by electrons, in Å²", "methods_and_checks": ["The binary-encounter-Bethe (BEB) model, on PySCF's Hartree–Fock orbitals with its threshold moved to DFT's ionisation energy, or on G₀W₀'s levels from ωB97X-D3(BJ). Both have core potentials beyond Ne. On 1 measured peak cross section of a transition metal's compound, BEB on Hartree–Fock's levels is off by 0.30 Å² (2.0%), but that is too few to judge."], "members": [{"member": "TaF2", "note": "The methods disagree on the spin of TaF2: the doublet is lower in ωB97M-V, by up to 0.05 eV. The relaxed TaF2 is taken as the quartet in every method.", "BEB on Hartree–Fock's levels": 6.74, "BEB on G₀W₀'s levels": 7.66}, {"member": "TaF(OH)", "note": "The methods disagree on the spin of TaF(OH): the doublet is lower in ωB97M-V, by up to 0.16 eV. The relaxed TaF(OH) is taken as the quartet in every method.", "BEB on Hartree–Fock's levels": 8.05, "BEB on G₀W₀'s levels": 9.07}, {"member": "Ta(OH)2", "note": "The methods disagree on the spin of Ta(OH)2: the quartet is lower in PBE0-D3(BJ), by up to 0.06 eV. The relaxed Ta(OH)2 is taken as the doublet in every method. In the reference determinant of B2GP-PLYP-D3(BJ), Ta(OH)2 is a mixture of spins (⟨S²⟩ is 1.27, against 0.75 for a pure doublet), which makes B2GP-PLYP-D3(BJ) less sure.", "BEB on Hartree–Fock's levels": 8.96, "BEB on G₀W₀'s levels": 10.5}], "agreement": {"BEB on G₀W₀'s levels against BEB on Hartree–Fock's levels": {"on_each_member's_sign": {"agree": 3, "disagree": 0}, "on_each_pair's_order": {"agree": 3, "disagree": 0}, "mean_difference": 1.16, "mean_absolute_difference_as_percent_of_the_mean_size": 14.7, "mean_absolute_difference_in_changes_between_members_as_percent_of_their_mean_size": 27.9}}}, {"quantity": "the mean static electronic polarisability, in Å³", "methods_and_checks": ["ωB97M-V without its VV10 term, in PySCF, with all electrons in x2c-TZVPPall and diffuse functions. The polarisability is the electronic part alone, from the dipole in small static fields. The check that follows covers only the members that are marked as within it. On 16 measured polarisabilities (of hydrides, halides, three metallocenes and OsO4), ωB97M-V is off by a mean of 0.31 Å³ (3.6%), which passes the limit of 6% that was set beforehand, as do its trends."], "members": [{"member": "TaF2", "note": "The methods disagree on the spin of TaF2: the doublet is lower in ωB97M-V, by up to 0.05 eV. The relaxed TaF2 is taken as the quartet in every method.", "ωB97M-V": 7.6}, {"member": "TaF(OH)", "note": "The methods disagree on the spin of TaF(OH): the doublet is lower in ωB97M-V, by up to 0.16 eV. The relaxed TaF(OH) is taken as the quartet in every method.", "ωB97M-V": 8.53}, {"member": "Ta(OH)2", "note": "The methods disagree on the spin of Ta(OH)2: the quartet is lower in PBE0-D3(BJ), by up to 0.06 eV. The relaxed Ta(OH)2 is taken as the doublet in every method. In the reference determinant of B2GP-PLYP-D3(BJ), Ta(OH)2 is a mixture of spins (⟨S²⟩ is 1.27, against 0.75 for a pure doublet), which makes B2GP-PLYP-D3(BJ) less sure.", "ωB97M-V": 10.2}]}]}